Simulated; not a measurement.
{"formula": "TiSn7O16", "space_group": "Immm", "property": "point defect", "of": {"defect": "interstitial Sn"}, "method": {"name": "HSE06 supercell at one k-point, with the atoms held where r²SCAN left them after a search in PBEsol, and corrected for its size", "program": "VASP 6.6.1, with our DFT code for the band gap and the permittivities, and pydefect 0.10.1 for the correction", "known_error": "This sort of defect wasn't checked systematically, but donors' levels deeper than 0.1 eV were 0.3 eV from measured ones on average, and anion vacancies' 0.5 eV."}, "notes": ["Charges from +4 to 0 were calculated, in a supercell of 96 atoms whose images lie 9.5 Å apart. There, at one mean-value k-point, away from Γ, VASP relaxed 20 defect structures with PBEsol, and then, with r²SCAN, the best at each charge that the defect held. A relaxation stops, often at its first step in the second functional, once it is predicted to gain under 4 meV more in the first or 8 meV in the second, and that gain is counted. One that runs out of steps may have up to 50 meV left. The size correction (after Kumagai and Oba) uses a static permittivity of 13.3 to 18.1 by axis.", "VASP then ran HSE06 on three of the defect's structures and on the perfect cell, with the atoms held. Those are the states that were stable in r²SCAN or might become so, and the hybrid hasn't tested any other charge. The valence-band top is the perfect cell's highest level, moved by r²SCAN's step from its k-point to the true top, and the gap of 3.4 eV is HSE06's by our DFT code. These values leave out spin–orbit coupling, which hardly changes the ground state's gap.", "Each charge's spin was chosen in PBEsol, at a k-point that splits degenerate levels, so a higher one may be the true one. Only its likeliest places were calculated, so a lower one may have been missed. Only the nearest neighbours are listed, so longer bonds may be left out.", "The remaining notes are on the crystal's structure and ground state.", "The gap in r²SCAN is typically 20 to 30% too narrow, by our tests."], "caution": "Some of these results are doubtful; see the notes after them.", "structure": {"cell": {"a": 6.7, "b": 6.708, "c": 12.692}, "sites": [["Ti", "2a", 0, 0, 0], ["Sn", "2c", 0.5, 0.5, 0], ["Sn", "4i", 0, 0, 0.2474], ["Sn", "4j", 0.5, 0, 0.1236], ["Sn", "4j", 0.5, 0, 0.3757], ["O", "4e", 0.2988, 0, 0], ["O", "4f", 0.1955, 0.5, 0], ["O", "8l", 0, 0.1904, 0.1189], ["O", "8l", 0, 0.1944, 0.374], ["O", "8m", 0.3058, 0, 0.2499]], "relaxed_in": "r²SCAN", "starting_structure": "an ordered model of a disordered alloy, made by putting other elements into a structure from the Materials Project or the Crystallography Open Database and relaxing it with the learned potential PET-OMat"}, "values": {"host_band_gap_eV": 3.39, "stable_charges": [4, 3, 2, 1, 0], "further_charges_may_be_stable": true, "transition_levels": [{"charges": "+4/+3", "above_valence_band_eV": 2.4, "below_conduction_band_eV": 0.99}, {"charges": "+3/+2", "above_valence_band_eV": null, "below_conduction_band_eV": null}, {"charges": "+2/+1", "above_valence_band_eV": null, "below_conduction_band_eV": null}, {"charges": "+1/0", "above_valence_band_eV": 3.37, "below_conduction_band_eV": 0.02, "kind": "shallow donor"}]}, "ground_state": {"method": "r²SCAN", "program": "our DFT code", "energy_above_hull_meV_per_atom": 15, "magnetic_order": "none"}, "notes_on_the_results": {"notes": ["A carrier that is widely spread in r²SCAN isn't shown to be localised in the hybrid. In so small a cell its exchange with itself and the size correction then make its level too deep, so that isn't settled.", "As the Fermi level rises through the gap, the defect's charge goes from +4 to +3, then +2, then +1, then 0. (+4/+3) lies 2.40 eV above the valence-band top and 0.99 eV below the conduction-band bottom. (+3/+2) isn't settled, and came out 3.00 eV above the valence-band top and 0.39 eV below the conduction-band bottom. (+2/+1) is shallow: no deeper state of its electron was found, and a hydrogen-like model with a calculated band mass of 0.28 free-electron masses binds it by roughly 0.063 eV. (+1/0) is shallow: no deeper state of its electron was found, and a hydrogen-like model with a calculated band mass of 0.28 free-electron masses binds it by roughly 0.016 eV. No negative state was found to be stable in the gap.", "Counting from the valence-band top, the study from r²SCAN's energies, in the same gap, has (+4/+3) at 2.07 eV; (+3/+2) not settled; (+2/+1) not settled; (+1/0) not settled. That study's energy at a charge of +3 isn't plain r²SCAN's, whose self-interaction tends to spread a carrier. The trapped electron's energy is taken from its orbital, as calculated in the same structure without that carrier. Not all of that study's levels are settled.", "At a charge of +2, it has 4 O at 1.97 to 2.10 Å, and one Sn atom has moved 1.3 Å away from it. At a charge of +3, with one unpaired electron and 87% of the atoms' spin on one Ti, it has 6 O at 1.97 to 2.15 Å. At a charge of +4, it has 6 O at 1.96 to 2.12 Å.", "With self-interaction taken out, the study in r²SCAN traps an electron 1.32 eV from the conduction-band bottom, at a charge of +3. Methods can differ by half an eV or more on such a carrier, even on one structure.", "No run was made at a negative charge, since the search stops where PBEsol shows no level of the defect's own for more electrons, so such a state isn't ruled out.", "A shallow level's depth isn't the hybrid's own, since the model takes its mass and permittivity from the study in r²SCAN. In the study in r²SCAN, one electron traps itself in the perfect crystal by 0.21 eV, which is more than a shallow level here binds it. So it may trap itself beside the defect too, and that level be deeper. In such a compound of Ti, HSE06's gap may be too wide as well as too narrow, and the levels' depths err with it."]}, "run_times": {"this_property": ["Our DFT code, r²SCAN single point (24 atoms, 32 k-points): 19 s on 4 vCPUs (Intel Xeon).", "Our DFT code, HSE06 single point (24 atoms, 32 k-points): 62 s on 16 vCPUs (AMD EPYC).", "Our DFT code, r²SCAN single point with band energies (24 atoms, 75 k-points, bands at 4 k-points): 23 s on 4 vCPUs (Intel Xeon).", "Our DFT code, r²SCAN DFPT Γ-point phonons, permittivity and Born charges with their ground state (24 atoms, 72 k-points, further k-points of its own for the field's response): 95 s on 16 vCPUs (AMD EPYC).", "pydefect, finite-size charge corrections, 27 runs: 2 to 7 s each on 4 vCPUs, summing to 89 s.", "Its runs, timed or not, include those on the perfect crystal, and the semilocal search for the defect's structures."]}}